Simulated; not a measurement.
{"formula": "Li2PbSnI6", "space_group": "R3", "property": "Mössbauer parameters", "of": {"nucleus": "119Sn"}, "method": {"name": "r²SCAN+rVV10", "program": "dft", "known_error": "In our tests its isomer shifts missed 27 measured ones by 0.12 mm/s on average, and its splittings were typically a quarter off, and too large for tin(II)."}, "notes": ["The parameters are for atoms at rest. Velocities are for the γ ray of 23.87 keV. The splitting has the sign of eQVzz, for the excited level's tabulated quadrupole moment Q of −132 mb (Stone, IAEA, INDC(NDS)-0833, 2021).", "The isomer shift is against CaSnO₃ or SnO₂, from the density at the nucleus by a straight line that is fitted to the measured shifts of 27 sites. How well it ranks similar crystals hasn't been tested.", "Spin–orbit coupling is left out, which can move the gradients at and beside Pb, Sn and I. In our tests it moved some heavy elements' by next to nothing, and Bi's in Bi₂Se₃ by over half.", "The remaining notes are on the crystal's structure and ground state.", "Without spin–orbit coupling, the gap in r²SCAN+rVV10 of a halide of Tl or Pb is typically about 10% too narrow.", "With spin–orbit coupling a gap in r²SCAN+rVV10 is usually too narrow, so it needn't be nearer the real one than the gap without."], "structure": {"cell": {"a": 7.738, "c": 20.94}, "sites": [["Li", "3a", 0, 0, 0], ["Li", "3a", 0, 0, 0.4962], ["Pb", "3a", 0, 0, 0.1859], ["Sn", "3a", 0, 0, 0.6833], ["I", "9b", 0.002, 0.371, 0.7538], ["I", "9b", 0.0038, 0.6261, 0.2549]], "relaxed_in": "r²SCAN+rVV10", "starting_structure": "a calculated one from the Alexandria database"}, "values": {"sites": {"Sn": {"isomer_shift_mm_per_s": 4.01, "quadrupole_splitting_mm_per_s": 0.01, "Vzz_1e21_V_per_m2": -0.176, "asymmetry": 0, "Vzz_axis": "along c"}}}, "ground_state": {"method": "r²SCAN+rVV10", "program": "dft", "energy_above_hull_meV_per_atom": 26, "magnetic_order": "none"}, "notes_on_the_results": {"notes": ["By Löwdin's projections, Sn's valence shell holds 1.96 s and 1.66 p electrons, of which the p orbital along the axis of Vzz holds 0.55 electrons, and the two across it 0.55 each on average. These counts move charge from anions to cations, so they compare only between sites with like neighbours, and to about 0.03 electron. In our tests an imbalance of under 0.2 electron followed the gradient poorly. In a few test crystals an s electron was worth about +3.6 mm/s of shift, and a p electron −0.4."]}, "run_times": {"this_property": ["r²SCAN+rVV10 single point with electric field gradients (10 atoms, 5×5×5 k-mesh): 56 s on 4 vCPUs (Intel Xeon).", "r²SCAN+rVV10 single point (10 atoms, 5×5×5 k-mesh): 77 s on 4 vCPUs (Intel Xeon).", "Together these used 8.9 vCPU-minutes."]}}